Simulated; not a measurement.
{"material": "amorphous SiO₂/largely crystalline HfO₂ with an oxide layer of 75% Gd and 25% Th", "family": "dipole layers between amorphous silica and largely crystalline hafnia", "design": {"dopant": "Gd", "codopant": "Th", "share": 25}, "added_cations_1e14_per_cm2": {"Gd": 5.44, "Th": 1.81}, "method": "Learned potentials made this structure. NEP89 quenched the two films, and PET-MAD relaxed them, and then, with every mass set to 25 u, melted the middle of the stack at 5000 K, held it at 3200 K for 4.5 ps, cooled it to 1400 K in 9 ps and then to 100 K, and relaxed it. r²SCAN in VASP at 420 eV (PAW, Γ point, dipole correction) then relaxed it for up to 12 steps, towards 0.12 eV/Å. Atoms tagged 0 stayed where the potentials put them, and those tagged 2 moved as one body. A threshold shift is the vacuum step of a blank, which is the same stack with a layer of HfO₂, less this stack's. The learned potential is poor for open 4f shells, so it melted Y in place of Gd, and only the DFT relaxation tells the two apart. There Gd is trivalent, with its 4f electrons held in the core, so their levels are left out of the gap. Our DFT code has no PAW file of Eu, Gd or Yb with 4f in the core, so VASP calculated these cells. The undoped ones are our DFT code's.", "check_against_measurements": "This method missed its check: for six elements, differences between mean shifts were 0.32 V off, where 0.25 was allowed and predicting no change gives 0.44. That supports a large change's direction, and not its size. The other quantities are unchecked. Measured with Gd alone, in other stacks: about −0.35 V from a cap of unknown dose, though +0.11 V without the gate's silicon overlayer (Caraveo-Frescas et al., Applied Physics Letters, 2012). No measured shift was compared for Th.", "limits": "There is no silicon channel, gate metal or fixed charge, and the layer was put at the interface by hand. The potentials have no explicit long-range electrostatics. PET-MAD's energies favour large dipoles more than r²SCAN's do, so it probably exaggerates differences between layers. The slab's free faces can set its gap. The melt's height is fixed by an assumed volume for each oxide, which the added thickness mostly repeats.", "note": "This is one small glass. Its step scatters from glass to glass by 0.6 to 1.2 V, depending on the layer, so only the mean of many is a prediction. A state's shares are of its weight inside VASP's PAW spheres, and another division would give other shares.", "zero_of_the_shifts": "The blank only adds HfO₂ to HfO₂, which should shift nothing, yet its vacuum step lies 0.26 ± 0.05 V from that of the stack with no layer, for an unknown cause. So the zero of these shifts is unsure by about that much, and those from the blank were mostly more negative than the measured ones.", "threshold_shift_of_all_cells_V": {"mean": -0.355, "standard_error": 0.073, "cells": 128, "mean_from_the_stack_with_no_layer": -0.09}, "r2SCAN": {"vacuum_step_hafnia_less_silica_eV": -1.116, "slab_gap_eV": 3.318, "highest_filled_state_shares": {"Si": 0.0, "O": 0.93, "Hf": 0.0, "Gd": 0.07, "Th": 0.0}, "lowest_empty_state_shares": {"Si": 0.0, "O": 0.13, "Hf": 0.87, "Gd": 0.0, "Th": 0.0}, "threshold_shift_V": -0.288, "largest_force_left_eV_per_angstrom": 0.14, "dopants": {"Gd": {"effective_coordination_number": 5.15, "oxygen_bond_angstrom": 2.262, "share_of_its_oxygens_on_Si": 0.74, "share_of_its_oxygens_on_Hf": 0.33}, "Th": {"effective_coordination_number": 4.71, "oxygen_bond_angstrom": 2.304, "share_of_its_oxygens_on_Si": 0.5, "share_of_its_oxygens_on_Hf": 0.2}}, "Si_O_Si_bridges": 35, "oxygens_on_one_Si": 25, "O_O_bonds": 0}, "structure_from_the_learned_potentials": {"cell_angstrom": [10.5, 10.5, 29.0], "elements": "Si O Si O O Si Si O Si O O O O Si O Si O O O O Si O Si O O Si Si Si O O O O Si O O Si O O O Si O O O Si O Si O O O O O O O Si Si O O O O O O O Si Si Si O Si O O Si O O O Hf O O O Hf Hf O Hf O O O O O O O O O O Hf O O O Hf O O O Hf O O O O O Hf O O O Hf O Hf O Hf Hf O Hf O O O O O Hf Hf O Hf Hf O O O Hf O Hf Hf O O Hf O O O Hf O Hf Hf O Gd O O O Gd Th O Gd O Th O O Gd O O Gd O O O Gd", "tags": "000011000110111111111010000111101010110101001101010011001110000000001100122111212212122122211111112122112221221221221211122211112212211221222111111111111111111111111", "positions_angstrom": [[4.75, 7.036, 8.434], [2.42, 5.132, 5.688], [0.911, 1.338, 5.953], [9.968, 1.146, 5.184], [8.16, 9.179, 10.708], [7.246, 5.537, 9.134], [4.015, 5.354, 6.066], [6.361, 6.863, 8.644], [9.177, 10.267, 5.617], [10.178, 8.158, 9.488], [5.713, 2.394, 11.73], [8.077, 5.046, 7.787], [0.992, 2.149, 18.144], [6.619, 1.139, 11.344], [6.372, 4.297, 9.588], [4.213, 10.2, 12.471], [3.205, 4.723, 10.149], [5.765, 10.26, 11.863], [6.812, 1.14, 9.705], [2.109, 8.975, 9.006], [2.456, 4.983, 8.814], [4.184, 5.686, 7.675], [3.565, 9.492, 9.567], [8.884, 2.545, 7.899], [4.571, 6.675, 5.278], [6.017, 2.934, 6.041], [1.333, 4.062, 6.282], [8.161, 2.144, 13.545], [3.245, 9.854, 11.155], [2.133, 7.252, 16.538], [4.411, 0.29, 8.979], [9.097, 10.41, 7.257], [6.12, 6.692, 16.465], [2.568, 8.235, 5.297], [5.123, 6.279, 11.288], [8.727, 3.839, 6.926], [0.166, 9.474, 11.653], [8.03, 1.267, 12.114], [7.56, 3.459, 5.836], [0.946, 6.108, 16.592], [10.188, 4.301, 6.288], [6.763, 1.985, 14.35], [1.618, 2.688, 5.447], [0.97, 7.788, 8.65], [1.549, 6.282, 8.773], [9.703, 9.512, 10.389], [4.386, 8.223, 7.374], [8.249, 3.764, 13.169], [6.209, 0.022, 7.293], [9.816, 0.48, 9.597], [0.701, 8.116, 7.115], [10.209, 9.089, 5.097], [4.928, 7.485, 15.821], [3.699, 5.587, 11.643], [6.171, 10.5, 5.663], [0.667, 1.459, 7.553], [7.922, 6.093, 10.52], [4.144, 4.422, 12.655], [4.287, 7.985, 9.694], [5.818, 1.536, 5.202], [7.659, 10.104, 5.087], [1.819, 3.884, 7.803], [4.148, 8.184, 5.751], [5.887, 1.155, 8.403], [1.2, 8.951, 5.811], [4.926, 4.071, 5.648], [9.696, 1.158, 8.143], [5.078, 9.391, 5.162], [1.418, 4.535, 16.642], [4.539, 1.895, 16.9], [1.77, 10.483, 5.823], [5.759, 2.565, 7.612], [3.976, 7.559, 20.092], [4.2, 2.371, 23.489], [0.199, 9.375, 21.9], [8.835, 3.999, 16.247], [3.994, 0.553, 19.937], [5.102, 9.286, 19.799], [6.865, 7.621, 22.386], [7.571, 7.511, 16.455], [4.202, 5.87, 23.488], [3.056, 0.622, 23.91], [9.204, 4.025, 20.277], [5.498, 7.62, 23.858], [3.344, 5.75, 18.428], [0.201, 5.873, 21.9], [5.45, 9.374, 21.902], [6.459, 9.373, 18.334], [0.246, 4.121, 23.855], [7.975, 2.371, 22.097], [7.978, 5.872, 22.095], [2.359, 4.012, 18.453], [6.511, 7.62, 20.302], [8.623, 2.452, 18.288], [1.297, 0.6, 20.253], [4.933, 5.762, 19.804], [3.962, 8.886, 13.396], [9.236, 0.547, 19.861], [8.306, 4.122, 23.908], [10.075, 5.76, 19.91], [5.447, 2.373, 21.902], [3.058, 7.622, 23.91], [5.954, 6.41, 18.115], [1.28, 7.697, 20.292], [0.196, 2.37, 21.897], [9.451, 2.37, 23.485], [3.055, 4.122, 23.913], [3.631, 9.184, 18.234], [5.497, 4.12, 23.858], [9.454, 9.371, 23.488], [9.011, 9.14, 18.212], [9.45, 5.87, 23.485], [0.249, 0.623, 23.857], [7.54, 4.192, 17.771], [1.614, 4.122, 22.384], [2.728, 9.372, 22.098], [2.472, 0.466, 18.581], [5.45, 5.871, 21.901], [8.449, 8.347, 13.731], [8.513, 5.742, 18.467], [3.917, 3.99, 20.098], [8.308, 0.624, 23.912], [4.202, 9.372, 23.487], [6.864, 0.622, 22.387], [1.162, 9.418, 18.219], [10.366, 9.301, 19.798], [7.717, 7.652, 18.648], [6.395, 4.05, 19.628], [2.725, 2.372, 22.099], [2.728, 5.871, 22.098], [5.164, 2.321, 19.81], [5.498, 0.623, 23.859], [1.614, 0.621, 22.383], [2.436, 7.592, 18.646], [4.433, 3.078, 15.891], [7.976, 9.372, 22.104], [1.616, 7.622, 22.384], [6.561, 0.753, 20.212], [8.307, 7.619, 23.912], [0.248, 7.623, 23.856], [6.864, 4.122, 22.384], [1.199, 4.146, 20.06], [7.819, 0.453, 18.328], [10.19, 2.362, 19.82], [3.686, 0.94, 13.285], [1.765, 8.484, 12.556], [3.592, 2.374, 18.24], [6.578, 5.153, 16.08], [0.636, 6.3, 18.231], [3.364, 8.936, 15.601], [9.534, 8.984, 15.385], [8.746, 0.423, 16.527], [9.964, 2.25, 16.299], [5.965, 1.821, 17.774], [6.954, 7.834, 11.911], [6.96, 6.147, 13.22], [9.197, 7.589, 20.146], [4.767, 2.676, 13.794], [1.192, 9.062, 14.641], [9.521, 1.677, 14.295], [6.544, 4.482, 11.718], [3.696, 0.548, 16.562], [10.242, 6.546, 15.602], [2.449, 6.525, 11.969], [8.378, 5.455, 14.662]]}, "structure_after_r2SCAN": {"cell_angstrom": [10.5, 10.5, 29.0], "elements": "Si O Si O O Si Si O Si O O O O Si O Si O O O O Si O Si O O Si Si Si O O O O Si O O Si O O O Si O O O Si O Si O O O O O O O Si Si O O O O O O O Si Si Si O Si O O Si O O O Hf O O O Hf Hf O Hf O O O O O O O O O O Hf O O O Hf O O O Hf O O O O O Hf O O O Hf O Hf O Hf Hf O Hf O O O O O Hf Hf O Hf Hf O O O Hf O Hf Hf O O Hf O O O Hf O Hf Hf O Gd O O O Gd Th O Gd O Th O O Gd O O Gd O O O Gd", "tags": "000011000110111111111010000111101010110101001101010011001110000000001100122111212212122122211111112122112221221221221211122211112212211221222111111111111111111111111", "positions_angstrom": [[4.75, 7.036, 8.434], [2.42, 5.132, 5.688], [0.911, 1.338, 5.953], [9.968, 1.146, 5.184], [8.141, 9.048, 10.735], [7.206, 5.513, 9.096], [4.015, 5.354, 6.066], [6.361, 6.863, 8.644], [9.177, 10.267, 5.617], [10.175, 8.124, 9.495], [5.773, 2.136, 11.766], [8.077, 5.046, 7.787], [0.929, 1.328, 18.122], [6.643, 0.87, 11.32], [6.263, 4.292, 9.46], [4.256, 10.049, 12.52], [3.203, 4.678, 10.145], [5.79, 10.007, 11.847], [6.83, 1.04, 9.686], [2.095, 8.983, 9.026], [2.458, 4.972, 8.818], [4.184, 5.686, 7.675], [3.561, 9.481, 9.591], [8.884, 2.545, 7.899], [4.571, 6.675, 5.278], [6.017, 2.934, 6.041], [1.333, 4.062, 6.282], [8.27, 1.858, 13.417], [3.261, 9.808, 11.193], [2.11, 6.388, 16.489], [4.405, 0.279, 8.992], [9.097, 10.41, 7.257], [6.004, 5.829, 16.31], [2.568, 8.235, 5.297], [5.121, 6.211, 11.272], [8.727, 3.839, 6.926], [0.158, 9.481, 11.635], [8.073, 0.924, 12.058], [7.56, 3.459, 5.836], [0.926, 5.246, 16.529], [10.188, 4.301, 6.288], [6.946, 1.729, 14.356], [1.618, 2.688, 5.447], [0.97, 7.788, 8.65], [1.584, 6.293, 8.768], [9.66, 9.473, 10.395], [4.386, 8.223, 7.374], [8.306, 3.442, 12.932], [6.209, 0.022, 7.293], [9.767, 0.439, 9.588], [0.701, 8.116, 7.115], [10.209, 9.089, 5.097], [4.858, 6.637, 15.614], [3.723, 5.472, 11.645], [6.171, 10.5, 5.663], [0.667, 1.459, 7.553], [7.914, 5.959, 10.504], [4.209, 4.253, 12.586], [4.253, 7.955, 9.692], [5.818, 1.536, 5.202], [7.659, 10.104, 5.087], [1.819, 3.884, 7.803], [4.148, 8.184, 5.751], [5.887, 1.155, 8.403], [1.2, 8.951, 5.811], [4.926, 4.071, 5.648], [9.696, 1.158, 8.143], [5.078, 9.391, 5.162], [1.347, 3.662, 16.584], [4.386, 1.092, 16.836], [1.77, 10.483, 5.823], [5.759, 2.565, 7.612], [3.861, 6.718, 19.969], [4.009, 1.502, 23.354], [0.009, 8.506, 21.766], [8.835, 3.415, 16.233], [3.859, -0.32, 19.849], [4.994, 8.449, 19.663], [6.675, 6.752, 22.251], [7.481, 6.614, 16.35], [4.012, 5.001, 23.353], [2.866, -0.247, 23.776], [9.068, 3.176, 20.178], [5.308, 6.75, 23.723], [3.211, 4.894, 18.37], [0.011, 5.004, 21.765], [5.26, 8.504, 21.767], [6.376, 8.554, 18.212], [0.056, 3.252, 23.72], [7.785, 1.502, 21.962], [7.788, 5.002, 21.96], [2.277, 3.132, 18.431], [6.367, 6.756, 20.163], [8.495, 1.655, 18.143], [1.142, -0.316, 20.142], [4.81, 4.91, 19.672], [3.954, 8.716, 13.405], [9.103, -0.3, 19.671], [8.116, 3.252, 23.773], [9.914, 4.916, 19.785], [5.257, 1.503, 21.767], [2.867, 6.753, 23.775], [5.806, 5.582, 17.96], [1.135, 6.86, 20.173], [0.006, 1.501, 21.763], [9.261, 1.501, 23.35], [2.865, 3.253, 23.778], [3.53, 8.346, 18.12], [5.307, 3.251, 23.723], [9.264, 8.501, 23.354], [8.905, 8.288, 18.024], [9.26, 5.001, 23.35], [0.059, -0.247, 23.722], [7.425, 3.366, 17.59], [1.424, 3.252, 22.25], [2.537, 8.503, 21.963], [2.355, -0.384, 18.503], [5.26, 5.002, 21.766], [8.688, 7.666, 13.762], [8.332, 4.898, 18.425], [3.788, 3.133, 20.009], [8.118, -0.246, 23.778], [4.011, 8.502, 23.352], [6.674, -0.248, 22.252], [1.04, 8.564, 18.076], [10.238, 8.451, 19.658], [7.583, 6.809, 18.519], [6.242, 3.194, 19.479], [2.534, 1.503, 21.965], [2.538, 5.001, 21.963], [5.064, 1.454, 19.699], [5.307, -0.246, 23.725], [1.424, -0.248, 22.248], [2.338, 6.745, 18.565], [4.262, 2.398, 15.989], [7.786, 8.503, 21.969], [1.426, 6.752, 22.249], [6.415, -0.118, 20.096], [8.117, 6.749, 23.777], [0.058, 6.754, 23.721], [6.673, 3.252, 22.249], [1.049, 3.301, 19.975], [7.748, -0.357, 18.123], [10.032, 1.532, 19.704], [3.866, 0.827, 13.353], [1.728, 8.363, 12.49], [3.493, 1.492, 18.224], [6.427, 4.293, 15.892], [0.525, 5.457, 18.139], [3.327, 8.165, 15.561], [9.672, 8.19, 15.562], [8.789, -0.294, 16.386], [10.026, 1.661, 16.163], [5.844, 0.928, 17.643], [7.064, 7.57, 12.01], [6.884, 5.773, 13.232], [9.057, 6.767, 19.998], [4.936, 2.593, 13.912], [1.229, 8.495, 14.671], [9.667, 1.452, 14.11], [6.489, 4.253, 11.597], [3.517, -0.224, 16.482], [10.283, 5.791, 15.533], [2.458, 6.372, 12.027], [8.377, 4.95, 14.566]]}, "run_times": ["melt and quench of 2 cells with the learned potential PET-MAD, 64 runs (165 atoms): 2,091 to 6,829 s each on 4 vCPUs (AMD EPYC, Intel Xeon).", "r²SCAN relaxation in VASP, 128 runs (165 atoms): 1,042 to 4,880 s each on 16 vCPUs (AMD EPYC, Intel Xeon).", "HSE06 single point in VASP, 4 runs (165 atoms): 1,781 to 2,546 s each on 16 vCPUs (AMD EPYC)."]}